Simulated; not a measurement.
{"formula": "C9H14O3", "space_group": "P-1", "property": "orbital make-up of the electronic states", "method": {"name": "r²SCAN+rVV10, with Löwdin's projections of the states", "program": "our DFT code", "known_error": "In our tests on 61 crystals, our DFT code and VASP agreed within 0.05 eV on a centre and 1 point on a share nine times in ten, but another choice of orbitals often changes a share by 10 to 60% of itself, and typically moves a centre by 0.1 eV, or by 0.3 for an early metal's d and 0.7 for a metal's p."}, "notes": ["Our DFT code projects the states on free atoms' orbitals, made orthogonal by Löwdin's method, and our own script averages over energy, so counts and shares are approximate.", "A shell's centre is the mean energy of the middle 80% of its filled states, over all its element's atoms, and its marks are the means around their 10% and 90% points. Its count includes its share of the bonds, so a formally empty shell has one too.", "What a shell has below the lowest energy that is counted, as in the 2s bands of N, O and F, is left out, so its count can be short.", "Energies are from the valence-band top, and states are counted down to −12 eV. A shell may have gaps between its marks, so its centre is a mean and needn't be a level. Weight in a distant band can pull a mark far out, and the centre too.", "The shares of the highest filled and the lowest empty state are means over any states that are degenerate with them. Those within 0.3 eV can differ, since a flatter band nearby can outweigh that state.", "The rest of the states lies in shells that aren't named, such as most elements' outer s, or in no orbital, as between the atoms.", "The remaining notes are on the crystal's structure and ground state.", "In a crystal of molecules, the gap in r²SCAN+rVV10 was typically 35 to 45% narrower than by G₀W₀ in our tests."], "structure": {"cell": {"a": 5.824, "b": 5.931, "c": 13.569, "alpha": 91.65, "beta": 90.95, "gamma": 116.86}, "sites": [["C", "2i", 0.0131, 0.2662, 0.1293], ["C", "2i", 0.0545, 0.3033, 0.4127], ["C", "2i", 0.0708, 0.7665, 0.7664], ["C", "2i", 0.1391, 0.2648, 0.3101], ["C", "2i", 0.1807, 0.0268, 0.3068], ["C", "2i", 0.1931, 0.8457, 0.9487], ["C", "2i", 0.2636, 0.3949, 0.1075], ["C", "2i", 0.3902, 0.4977, 0.2888], ["C", "2i", 0.4668, 0.5098, 0.1825], ["H", "2i", 0.0269, 0.4746, 0.414], ["H", "2i", -0.0032, 0.86, 0.3159], ["H", "2i", 0.1189, 0.7978, 0.0225], ["H", "2i", 0.1394, 0.6244, 0.7508], ["H", "2i", 0.2038, 0.3305, 0.4683], ["H", "2i", 0.238, 0.9515, 0.7612], ["H", "2i", 0.2516, 0.0038, 0.2349], ["H", "2i", 0.2774, 0.9856, 0.4431], ["H", "2i", 0.2889, 0.0514, 0.9431], ["H", "2i", 0.3391, 0.7805, 0.9365], ["H", "2i", 0.3178, 0.4168, 0.0309], ["H", "2i", 0.3239, 0.9141, 0.5953], ["H", "2i", 0.3704, 0.6702, 0.3061], ["H", "2i", 0.451, 0.4917, 0.6639], ["O", "2i", 0.1737, 0.9096, 0.5596], ["O", "2i", 0.3046, 0.3789, 0.8391], ["O", "2i", 0.3646, 0.0391, 0.3802]], "relaxed_in": "r²SCAN+rVV10", "starting_structure": "a measured one from the Crystallography Open Database"}, "values": {"filled_shells": {"C 2p": {"electrons_per_atom": 2.7, "centre_eV": -4.74, "lower_mark_eV": -8.2, "upper_mark_eV": -1.5}, "H 1s": {"electrons_per_atom": 0.6, "centre_eV": -4.93, "lower_mark_eV": -8.5, "upper_mark_eV": -2.1}, "O 2p": {"electrons_per_atom": 4.6, "centre_eV": -3.64, "lower_mark_eV": -7.7, "upper_mark_eV": -0.5}}, "shares_within_0.3_eV_of_the_valence_band_top_percent": {"O 2p": 67, "C 2p": 26, "H 1s": 2, "the rest": 4}, "shares_within_0.3_eV_of_the_conduction_band_bottom_percent": {"C 2p": 68, "O 2p": 19, "H 1s": 10, "the rest": 3}, "shares_of_the_highest_filled_state_percent": {"O 2p": 66, "C 2p": 29, "H 1s": 2, "the rest": 4}, "shares_of_the_lowest_empty_state_percent": {"C 2p": 67, "O 2p": 19, "H 1s": 10, "the rest": 3}}, "ground_state": {"method": "r²SCAN+rVV10", "program": "our DFT code", "energy_above_hull_meV_per_atom": 151, "magnetic_order": "none"}, "notes_on_the_results": {"notes": ["The remaining notes are on the crystal's structure and ground state.", "Its volume ends 8% smaller than in the measured structure from which it began. The calculation leaves out thermal and zero-point expansion."]}, "run_times": {"this_property": ["Our DFT code, r²SCAN+rVV10 single point with density of states (52 atoms, 75 k-points, 484-point k-mesh for the density of states): 63 s on 16 vCPUs (AMD EPYC)."]}}